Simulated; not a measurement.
{"formula": "LaTaO4", "space_group": "P2_1/c", "property": "Seebeck coefficient against doping and temperature", "of": {"carriers": "electrons"}, "method": {"name": "Boltzmann equation at a constant relaxation time, on HSE06's bands with spin–orbit coupling, as our own script fitted them to its levels and r²SCAN's", "program": "The DFT code and BoltzTraP2 26.3.1"}, "notes": ["BoltzTraP2 interpolated the bands from 334 k-points that symmetry leaves distinct, and misses further points near the edges by about 2 meV.", "Each mass is that of one parabolic band with as many electrons and the same conductivity or Seebeck coefficient.", "The values without an axis are for grains of all orientations side by side. In so low a symmetry the axes are the conductivity's principal ones, which are found anew at each doping and temperature.", "While one sign of carrier conducts, the coefficient depends on how the relaxation time changes with energy, and not on its length. The second set of values has scattering in proportion to the density of states, which in doped crystals missed measurements by more, nearly always falling short, and sometimes had the wrong sign.", "The highest power factor is sought among the dopings of 10¹⁷ to 10²¹ per cm³ that give the coefficient the carriers' own sign, and leave the Fermi level within 0.5 eV of the gap.", "Doping only moves the Fermi level in the static crystal's bands, which is crude at 10²¹ per cm³. Phonon drag and polarons are left out, and whether the crystal can be so doped or so heated isn't calculated.", "The remaining notes are on the crystal's structure and ground state.", "In a wide-gap oxide of Ti, V, Nb, Ta, Mo or W, the gap in r²SCAN is typically 0 to 15% below the measured edge of absorption, by our tests."], "caution": "Some of these results are doubtful; see the notes after them.", "values": {"net_doping_per_cm3": [1e+18, 1e+19, 1e+20, 1e+21], "seebeck_coefficient_microvolt_per_K": {"300 K": [-648, -451, -260, -89], "600 K": [-727, -528, -331, -139], "900 K": [-763, -564, -366, -170]}, "seebeck_coefficient_with_scattering_by_density_of_states_microvolt_per_K": {"300 K": [-553, -358, -187, -80], "600 K": [-686, -488, -296, -129], "900 K": [-742, -544, -348, -162]}, "seebeck_coefficient_by_axis_microvolt_per_K": {"best conducting": {"300 K": [-656, -458, -266, -94], "600 K": [-734, -536, -338, -146], "900 K": [-770, -571, -373, -176]}, "second": {"300 K": [-613, -416, -227, -55], "600 K": [-682, -483, -286, -125], "900 K": [-709, -511, -312, -151]}, "third": {"300 K": [-640, -443, -250, -78], "600 K": [-713, -514, -317, -87], "900 K": [-745, -547, -349, -109]}}, "conductivity_over_relaxation_time_1e18_per_ohm_m_s": {"300 K": [0.023, 0.23, 2.2, 20], "600 K": [0.021, 0.21, 2.0, 19], "900 K": [0.019, 0.19, 1.9, 18]}, "conductivity_over_relaxation_time_by_axis_1e18_per_ohm_m_s": {"best conducting": {"300 K": [0.052, 0.52, 5.2, 50], "600 K": [0.05, 0.5, 5.0, 49], "900 K": [0.048, 0.48, 4.8, 47]}, "second": {"300 K": [0.0097, 0.096, 0.89, 5.9], "600 K": [0.0064, 0.064, 0.62, 4.6], "900 K": [0.0047, 0.047, 0.46, 4.1]}, "third": {"300 K": [0.0065, 0.065, 0.63, 5.2], "600 K": [0.0053, 0.053, 0.53, 4.5], "900 K": [0.0046, 0.046, 0.46, 3.5]}}, "fermi_level_above_the_conduction_band_bottom_eV": {"300 K": [-0.12, -0.06, 0.01, 0.11], "600 K": [-0.31, -0.19, -0.06, 0.09], "900 K": [-0.51, -0.33, -0.15, 0.06]}, "conductivity_mass_in_electron_masses": {"300 K": [1.2, 1.2, 1.3, 1.4], "600 K": [1.4, 1.4, 1.4, 1.5], "900 K": [1.5, 1.5, 1.5, 1.6]}, "seebeck_mass_in_electron_masses": {"300 K": [3.3, 3.3, 3.4, 3.1], "600 K": [3.0, 3.0, 3.0, 2.8], "900 K": [2.7, 2.7, 2.7, 2.5]}, "highest_power_factor_over_relaxation_time_1e10_W_per_m_K2_s": {"300 K": 20, "600 K": 39, "900 K": 53}, "doping_at_that_power_factor_per_cm3": {"300 K": 4e+20, "600 K": 7e+20, "900 K": 9e+20}, "seebeck_coefficient_at_that_power_factor_microvolt_per_K": {"300 K": -154, "600 K": -170, "900 K": -176}, "gap_of_these_bands_eV": 5.02}, "structure": {"cell": {"a": 7.67, "b": 5.576, "c": 7.822, "beta": 101.4}, "sites": [["La", "4e", 0.1552, 0.2275, 0.4027], ["Ta", "4e", 0.3329, 0.7344, 0.197], ["O", "4e", 0.1183, 0.5171, 0.1686], ["O", "4e", 0.1649, -0.01, 0.1368], ["O", "4e", 0.332, 0.6662, 0.9479], ["O", "4e", 0.4474, 0.083, 0.7894]], "relaxed_in": "r²SCAN", "starting_structure": "a measured one from the Crystallography Open Database"}, "ground_state": {"method": "r²SCAN", "program": "dft", "energy_above_hull_meV_per_atom": 0, "magnetic_order": "none"}, "notes_on_the_results": {"notes": ["The bands are r²SCAN's, corrected by a fit to HSE06's own levels at 36 k-points. Near the edges the fit misses a point that is left out of it by about 3 meV, on average.", "The bands have a gap of 5.02 eV, against a gap of 3.93 eV in r²SCAN with spin–orbit coupling. HSE06 places f bands only roughly, so these results would be unreliable if the narrow f bands of La lay near a band edge, which this calculation doesn't tell.", "Within 0.3 eV of their bottom, the conduction bands have minima at Γ (one valley) and at the zone-boundary point k = (0.5, 0.5, 0) (one valley, shared by 2 bands, 0.03 eV higher). Here k is in the reciprocal axes of the conventional cell. Valleys with a barrier of under 15 meV between them count as one."], "on_the_method": {"known_error": "In our only tests with gaps over 1 eV in r²SCAN, on three oxides and TiCoSb, whose gaps reach 2.2 eV, it fell short of all 14 measured coefficients, typically by a third."}}, "run_times": {"this_property": ["r²SCAN+SOC single point with band energies, 9 runs (24 atoms, 32 k-points): from 26 s (bands at 15 k-points) to 72 s (bands at 70 k-points) on 16 vCPUs, summing to 6.7 min.", "Gaussian-process model of a hybrid's correction to the bands, 3 runs: 2 to 3 s each on 4 vCPUs (Intel Xeon), summing to 7 s.", "HSE06+SOC single point with band energies, 3 runs (24 atoms, 12 k-points, light settings): from 93 s (bands at 9 k-points) to 2.2 min (bands at 12 k-points) on 32 vCPUs (AMD EPYC), summing to 5.6 min.", "BoltzTraP2, band interpolation and Boltzmann transport (24 atoms, 22 bands, 334 irreducible k-points): 6 s on 4 vCPUs (Intel Xeon).", "BoltzTraP2, band interpolation and search for valleys (24 atoms, 22 bands, 334 irreducible k-points): 3 s on 4 vCPUs (Intel Xeon).", "Together these used 4.8 vCPU-hours."]}}